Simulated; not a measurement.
{"formula": "Ti4AlN2", "space_group": "Cmcm", "property": "relaxed structure and formation energy", "method": {"name": "r²SCAN", "program": "dft", "known_error": "On compounds other than oxides and halides in our tests, it missed measured formation enthalpies by 0.06 eV per atom and volumes by 1.6% on average. Its competing phases and elements may have used any of our builds. Put on one zero, their energies agreed within 0.13 meV per atom in nine of ten, but about one magnetic run in fifty ended in another state."}, "notes": ["A learned potential took the relaxation's first steps, and DFT finished it. No distortion of lower symmetry was looked for, except any that an order of spins or orbitals brings, so the crystal may be unstable against one.", "The hull is built from a list of measured and predicted phases of these elements, in the same method. Most of those were relaxed by a learned potential and then loosely by DFT, which in a few left the potential's cell as it was.", "In our tests the cohesive energies of 22 transition metals missed by 0.4 eV per atom on average, and a compound carries its elements' errors in proportion.", "The states at the Fermi level are averaged over about 0.1 eV.", "A label such as Ti1 counts that element's sites, in the structure's order.", "The formation energy is relative to ω-Ti (lower in r²SCAN than its usual form), fcc Al and N₂ molecules.", "Our list of phases has no other structure of this formula, so none was compared."], "values": {"formation_energy_eV_per_atom": -1.288, "energy_above_hull_meV_per_atom": 73, "cohesive_energy_eV_per_atom": 5.85, "band_gap_eV": 0.0, "states_at_fermi_level_per_eV_per_atom": 0.46, "unenhanced_sommerfeld_coefficient_mJ_per_K2_per_mol_of_atoms": 1.08, "density_g_per_cm3": 4.67, "volume_Å3_per_atom": 12.51, "magnetic_order": "none", "dimensions_of_bonding": 3, "is_polar": false, "nearest_neighbours_Å": {"Ti–N": 2.07, "Ti–Al": 2.59}, "neighbours": {"Ti1": "4 N at 2.19 Å, 12 Ti at 2.91 to 3.27 Å and 2 Al at 2.94 Å", "Ti2": "2 N at 2.11 Å (155° apart), 2 Al at 2.59 Å and 10 Ti (4 at 2.83, 2 at 3.10 and 4 at 3.27 Å) [1 more Al at 3.13 Å]", "Ti3": "3 N (2 at 2.07 and 1 at 2.08 Å), 2 Al at 2.63 Å and 10 Ti at 2.70 to 3.22 Å", "Al": "8 Ti (2 at 2.59, 4 at 2.63 and 2 at 2.94 Å)", "N": "6 Ti at 2.07 to 2.19 Å [NTi₆ octahedron, angles 81 to 99°]"}, "shortest_distances_of_other_pairs_Å": {"Al–Al": 3.1}, "lowest_mixture_of_other_formulas": [{"formula": "Ti2AlN", "space_group": "P6_3/mmc", "share_of_atoms": 0.571, "formation_energy_eV_per_atom": -1.288, "structure_is_from": "the Materials Project"}, {"formula": "Ti2N", "space_group": "P4_2/mnm", "share_of_atoms": 0.429, "formation_energy_eV_per_atom": -1.458, "structure_is_from": "the Materials Project"}], "energy_above_that_mixture_meV_per_atom": 73}, "structure": {"cell": {"a": 3.099, "b": 10.407, "c": 10.863}, "sites": [["Ti", "4a", 0, 0, 0], ["Ti", "4c", 0, 0.4091, 0.25], ["Ti", "8f", 0, 0.2584, 0.6017], ["Al", "4c", 0, 0.1088, 0.25], ["N", "8f", 0, 0.3657, 0.0598]], "relaxed_in": "r²SCAN", "before_relaxation": {"source": "a calculated one from the Alexandria database", "space_group": "Cmcm", "cell": {"a": 3.117, "b": 10.44, "c": 10.915}, "sites": [["Ti", "4a", 0, 0, 0], ["Ti", "4c", 0, 0.4091, 0.25], ["Ti", "8f", 0, 0.2578, 0.6012], ["Al", "4c", 0, 0.1096, 0.25], ["N", "8f", 0, 0.3662, 0.06]]}}, "notes_on_the_results": {"notes": ["Through its 4 N, Ti1 shares edges with 4 Ti, and corners with 12 Ti (Ti–N–Ti 95 to 175°). Through its 2 N, Ti2 shares corners with 10 Ti (Ti–N–Ti 85 to 160°). Through its 3 N, Ti3 shares edges with 3 Ti, and corners with 9 Ti (Ti–N–Ti 85 to 175°). That count leaves out Al.", "No lower state came from starting with parallel or opposed spins."]}, "run_times": {"relaxation_and_ground_state": ["The learned potential PET-MAD, first guess at the structure, which DFT may not use (14 atoms): 10 s on 4 vCPUs (Intel Xeon).", "r²SCAN single point, 8 runs (14 atoms): from 12 s (192 k-points, light settings) to 29 s (192 k-points, spin-polarised, light settings) on 4 vCPUs (AMD EPYC), summing to 2.8 min.", "r²SCAN single point, 4 runs: from 12 s (14 atoms, 576 k-points) to 19 s (28 atoms, 96 k-points, spin-polarised, light settings) on 16 vCPUs (AMD EPYC), summing to 63 s.", "r²SCAN relaxation (14 atoms, 240 k-points, 6 steps): 13 s on 16 vCPUs (AMD EPYC).", "r²SCAN single point with band energies (14 atoms, 324 k-points, bands at 240 k-points): 13 s on 16 vCPUs (AMD EPYC).", "Together these used 36 vCPU-minutes."]}}